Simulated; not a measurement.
{"fragment": "CCHCHCCHC", "formula": "C6H3", "face": "Rh(111)", "about": "Part of a network of reactions for the thermal atomic layer deposition of Rh on itself. The slab was cut from the crystal at rev-vdW-DF2's lattice (a = 3.811 Å), and is 6.6 Å thick, with its lowest 50% of atoms held. In rev-vdW-DF2's tests of this slab with Cl, CO and an adatom, a finer k-mesh than the energies' moved an energy of adsorption by up to 0.01 eV (0.6%), a wider cell (where the site was the same) by 0.04 eV (2.1%), and more held layers by 0.06 eV (3.0%), where the percentages are of those energies' mean size. The clean slab has no moment in rev-vdW-DF2, but r²SCAN+rVV10 has a magnetic state that is 3 meV an atom lower, which isn't used.", "method": "Plane-wave PAW DFT. rev-vdW-DF2 made the structures and vibrations, from starts that learned potentials proposed, and r²SCAN+rVV10, optB88-vdW and RPBE are single points on those structures. optB88-vdW is close kin to rev-vdW-DF2, so their agreement shows little, and RPBE has no dispersion, so it binds large fragments too weakly. A star marks what is adsorbed. Each fragment is alone in its cell on a clean face, where a film that grows is crowded and rough. Energies are electronic, with no zero-point energy unless they say so. The slab is Rh64, with its lowest 32 atoms held, in a cell of 1.01 nm² by 25 Å, with a dipole correction. Its k-mesh is 2×2 shifted for structures and 3×3 shifted for energies, which are extrapolated from a Gaussian smearing of 0.2 eV. Each energy had a search for lower electronic states. rev-vdW-DF2's also tested for a magnet, and the other methods have spin only where it found one. Free molecules and solids were relaxed in rev-vdW-DF2 too, in cells and meshes of their own, and each method has one cutoff for them and the slab. Atoms count as bonded within 1.22 times the sum of their covalent radii plus 0.1 Å, and hollows of different stacking aren't told apart. Wavenumbers are with the slab held still, so by the reduced mass the stretch of a bond to one of its atoms is too low, by up to about half where that atom is much the lighter.", "search": "The learned potential PET-MAD relaxed 112 starts, which were made by docking it at random sites. It then tried 96 changes to the lowest. Another learned potential relaxed 144 more starts. DFT relaxed 5 of the proposed structures.", "known_errors": ["Against 9 binding energies of H, O and small molecules on Ru, Rh and Ir, derived from measurements, the mean absolute error was 0.33 eV (29% of the mean size) in rev-vdW-DF2, 0.49 (43%) in r²SCAN+rVV10, 0.33 (29%) in optB88-vdW and 0.29 (25%) in RPBE. In rev-vdW-DF2, all of them were too strong. RPBE's error is mostly that of NH₃ and two alkanes, which it binds too weakly or not at all. In rev-vdW-DF2, 7 differences between them of over 0.2 eV (0.61 on average) were 25% off, and 100% had the right sign. So rev-vdW-DF2 missed our pass mark (0.2 eV and 25%, with differences under 50% off and 85% right in sign). Trends between faces are barely tested. No measured case had a halogen, a precursor or a large ligand, or was on Mo or a compound.", "A random 75 early fragments were searched again, about three times as hard and from another seed. In rev-vdW-DF2 that found a state over 0.1 eV lower (3% of a mean formation energy) in 6 of them, by at most 0.8 eV. The larger ones among them had had about 50 to 65 starts on PET-MAD, where later ones have 112."], "first_starts_that_became_something_else_on_PET-MAD": {"cyclo[CCCHCCHCH]*": 10, "cyclo[C(CHCHC)CCH]*": 2, "CHCCHCCHC*": 1, "CHCCCHCHC*": 1}, "formation_energy_eV": {"reaction": "6 CH4(g) → CCHCHCCHC* + 10.5 H2(g)", "rev-vdW-DF2": 6.13, "r²SCAN+rVV10": 6.71, "optB88-vdW": 6.37, "RPBE": 8.33, "range": "2.20 eV, 32% of their mean size (0.58 eV without RPBE)", "signs": "agree"}, "in_rev-vdW-DF2": {"bonded": "C to 3 Rh (×3); C to 1 Rh (×3)", "bonds_to_the_slab_Å": {"C1–Rh(s)": [1.96, 1.98, 2.06], "C2–Rh(s)": [2.18], "C4–Rh(s)": [2.02, 2.27, 2.49], "C5–Rh(s)": [2.22], "C7–Rh(s)": [2.25], "C9–Rh(s)": [1.96, 2.0, 2.01]}, "own_bonds_Å": {"C1–C2": 1.44, "C2–H3": 1.1, "C2–C4": 1.44, "C4–C5": 1.46, "C5–H6": 1.1, "C5–C7": 1.47, "C7–H8": 1.09, "C7–C9": 1.43}, "bader_charge_e": -0.79, "bader_charges_e": {"C1": -0.33, "C2": -0.05, "H3": 0.07, "C4": -0.17, "C5": -0.06, "H6": 0.05, "C7": -0.05, "H8": 0.08, "C9": -0.34}, "work_function_eV": {"clean": 5.43, "with_it": 4.73}, "d_band_centre_of_the_bonded_atoms_when_clean_eV": -1.77, "largest_move_of_a_slab_atom_Å": 0.2, "wavenumbers_cm-1": "204 244 289 344 365 427 445 477 504 513 523 579 708 761 816 847 965 1040 1099 1124 1160 1262 1283 1341 3012 3019 3061", "poses_and_their_eV_above_it_on_the_structures_mesh": [["C to 3 Rh (×3); C to 1 Rh (×3)", 0.0], ["C to 3 Rh (×3); C to 1 Rh (×3)", 0.08], ["C to 3 Rh (×2); C to 1 Rh (×2)", 0.12], ["C to 3 Rh (×2); C to 1 Rh; C to 2 Rh", 0.23], ["C to 3 Rh (×2); C to 1 Rh (×2); C to 2 Rh", 0.55]], "structure_Å": "C1 0.00 0.00 1.24; C2 -0.83 -0.81 2.10; H3 -1.39 -0.40 2.95; C4 -1.00 -2.17 1.66; C5 -1.86 -3.22 2.19; H6 -2.58 -3.01 2.99; C7 -1.23 -4.55 2.12; H8 -1.50 -5.33 2.84; C9 -0.09 -4.59 1.26; Rh(s) -1.51 -0.69 0.02; Rh(s) 1.38 -0.71 0.06; Rh(s) -0.06 1.65 0.15; Rh(s) -2.80 -3.06 0.19; Rh(s) 0.01 -2.96 0.10; Rh(s) -1.48 -5.38 0.04; Rh(s) 1.30 -5.38 0.14"}, "run_times": ["a search for a fragment's poses with the learned potential PET-MAD (73 atoms): 544 s on 16 vCPUs (AMD EPYC).", "relaxations with a learned potential, and not DFT (73 atoms): 16 s on one shared H100.", "rev-vdW-DF2 relaxation of a slab, 6 runs (64 to 73 atoms): 27 to 130 s each on 16 vCPUs (AMD EPYC).", "rev-vdW-DF2 single point on a slab, with a search for lower electronic states, 3 runs (64 to 73 atoms): 18 to 390 s each on 16 vCPUs (AMD EPYC).", "r²SCAN+rVV10 single point on a slab, with a search for lower electronic states, 2 runs (64 to 73 atoms): 101 to 188 s each on 16 vCPUs (AMD EPYC).", "optB88-vdW single point on a slab, with a search for lower electronic states, 2 runs (64 to 73 atoms): 40 to 89 s each on 16 vCPUs (AMD EPYC).", "RPBE single point on a slab, with a search for lower electronic states, 2 runs (64 to 73 atoms): 29 to 56 s each on 16 vCPUs (AMD EPYC).", "rev-vdW-DF2 force constants of an adsorbate by finite differences in the DFT code, 2 runs (73 atoms): 422 to 506 s each on 16 vCPUs (AMD EPYC)."]}